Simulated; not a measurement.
{"formula": "Ca3Al2Si3O12", "space_group": "Ia-3d", "property": "sound speeds, the Debye temperature, and rough estimates of the thermal conductivity", "method": {"name": "Christoffel's equation for sound, starting from the crystal as relaxed in vdW-DF3-opt2", "program": "VASP 6.6.1", "run_in": "vdW-DF3-opt2", "by_quantity": ["Debye temperature, longitudinal speed of sound, transverse speed of sound: vdW-DF3-opt2, from the elastic constants"], "in_general": "The elastic constants, from strained cells in the ground state's own method, give the speeds and the Debye temperature. Cahill's model gives the conductivity of a glass, and Slack's formula a rough one for the crystal, with no scattering calculated and the anharmonicity guessed from Poisson's ratio. In our test on 51 measured crystals, with r²SCAN's elastic constants, Slack's was typically off by a factor of 2.6, either way. The ground state's own program gives the stresses. Our own scripts fit the elastic constants to them, and apply the published formulas."}, "values": {"longitudinal_sound_speed_of_a_polycrystal_in_km/s": 9.16, "shear_sound_speed_of_a_polycrystal_in_km/s": 5.36, "Debye_mean_of_the_sound_speeds_in_km/s": 5.94, "highest_sound_speed_in_any_direction_in_km/s": 9.31, "lowest_sound_speed_in_any_direction_in_km/s": 5.24, "acoustic_impedance_of_a_polycrystal_in_MRayl": 32.8, "Debye_temperature_from_the_elastic_constants_in_K": 809, "least_lattice_thermal_conductivity_at_300_K_by_Cahill's_model_in_W/(m_K)": 1.58, "lattice_thermal_conductivity_at_300_K_by_Slack's_formula_in_W/(m_K)": 7.2}, "structure": {"cell": {"a": 11.868}, "sites": [["Ca", "24c", 0.125, 0, 0.25], ["Al", "16a", 0, 0, 0], ["Si", "24d", 0.375, 0, 0.25], ["O", "96h", 0.0378, 0.0461, 0.6511]], "relaxed_in": "vdW-DF3-opt2", "starting_structure": "a measured one from the Crystallography Open Database"}, "notes_on_the_results": {"notes": ["Sound, from the elastic constants by VASP's vdW-DF3-opt2: in a polycrystal 9.16 km/s lengthwise and 5.36 in shear, from a bulk modulus of 163 GPa, a shear modulus of 103 GPa and a density of 3.58 g/cm³. Its acoustic impedance is 32.8 MRayl.", "The three waves' speeds in km/s are 9.31, 5.24 and 5.24 along a. Over all directions they range from 5.24 to 9.31.", "Debye temperature: 809 K, from a mean speed of 5.94 km/s, which is over the single crystal's directions and weights the slowest waves most.", "Cahill's model gives 1.58 W/(m K) at 300 K for the conductivity that its lattice would have as a glass, which is roughly the least that it could have.", "Slack's formula gives 7.2 W/(m K) at 300 K, for 80 atoms in the primitive cell and a Grüneisen parameter of 1.45, which is only guessed from Poisson's ratio, 0.24. No scattering of phonons was calculated."]}, "run_times": {"this_calculation": ["The learned potential PET-OMat, finite-difference Hessian to precondition DFT's relaxation, 2 runs (80 atoms): 22 to 23 s each on 4 vCPUs (AMD EPYC).", "VASP, vdW-DF3-opt2 relaxation in a fixed cell for the elastic constants, 2 runs (80 atoms, 3×3×3 k-mesh, 3 steps): 26 to 30 min each on 32 vCPUs.", "Together these used 30 vCPU-hours."]}}